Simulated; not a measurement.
{"formula": "C", "space_group": "R-3m", "property": "Bader charges", "method": {"name": "r²SCAN+rVV10, with Bader's analysis of the density", "program": "our DFT code", "known_error": "In our tests on over 100 crystals, our DFT code's and VASP's mean charges of an element differed by 0.01 e in the median, and by about 0.3 e at most, in perchlorates, where our DFT code's match a calculation with all the electrons."}, "notes": ["A Bader charge is not an oxidation state: in a salt it's usually smaller, and in an alloy it also counts how the atoms share the space.", "Our own script averages the atoms' charges, and gives any maximum of the density on a bond between two like atoms of a non-metal or metalloid to those atoms.", "Electrons between the atoms, as in an electride, count as an atom's unless the density has a maximum there."], "caution": "The crystal's structure or ground state is in some doubt; see the notes after the results.", "values": {"mean_charges_e": {"C": 0.0}, "mean_basin_volumes_Å3": {"C": 8.7}}, "structure": {"cell": {"a": 2.455, "c": 10.048}, "sites": [["C", "6c", 0, 0, 0.1667]], "relaxed_in": "r²SCAN+rVV10", "starting_structure": "a calculated one from the Alexandria database"}, "ground_state": {"method": "r²SCAN+rVV10", "program": "our DFT code", "energy_above_hull_meV_per_atom": 0, "magnetic_order": "none"}, "notes_on_the_results": {"notes": ["The remaining notes are on the crystal's structure and ground state.", "The crystal's relaxation moved far from the starting structure.", "The crystal's relaxation began in space group C2/m with 2 atoms in the primitive cell, and ended within 0.03 Å of the higher symmetry of space group R-3m.", "The ground state's bands, in r²SCAN+rVV10, touch or overlap only slightly, and that functional can close a real gap."]}, "run_times": {"this_property": ["Our DFT code, r²SCAN+rVV10 single point with Bader charges (2 atoms, 2,560 k-points): 3 s on 4 vCPUs (AMD EPYC)."]}}